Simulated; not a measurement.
{"formula": "CaLaY2Ru", "space_group": "P4/mmm", "property": "plasma frequency and Fermi velocity", "method": {"name": "r²SCAN", "program": "The DFT code and BoltzTraP2 26.3.1", "known_error": "In our tests on 28 metals, its plasma frequencies missed the measured ones by 13% in the median and were mostly too high, most of all in the magnets Fe and FeSn, at 1.7 and 2.6 times the measured."}, "notes": ["BoltzTraP2 interpolated the bands from 765 irreducible k-points. The sums over the Fermi surface are at 300 K, without spin–orbit coupling. The plasma frequency is Drude's, unscreened. All electrons are taken to have one mean free path λ, which isn't calculated. Correlations that make electrons heavier are left out."], "structure": {"cell": {"a": 5.517, "c": 5.525}, "sites": [["Ca", "1a", 0, 0, 0], ["La", "1c", 0.5, 0.5, 0], ["Y", "2e", 0, 0.5, 0.5], ["Ru", "1d", 0.5, 0.5, 0.5]], "relaxed_in": "r²SCAN", "starting_structure": "a calculated one from the Alexandria database"}, "values": {"plasma_frequency_eV": 2.88, "rms_fermi_velocity_1e5_m_per_s": 3.98, "resistivity_times_mean_free_path_1e-16_ohm_m2": 25.6, "lowest_plasma_frequency_eV": 2.61, "highest_plasma_frequency_eV": 3.36, "resistivity_times_mean_free_path_along_best_axis_1e-16_ohm_m2": 19.2, "resistivity_times_mean_free_path_along_worst_axis_1e-16_ohm_m2": 30.8}, "ground_state": {"method": "r²SCAN", "program": "dft", "energy_above_hull_meV_per_atom": 75, "magnetic_order": "none"}, "notes_on_the_results": {"notes": ["The plasma frequency is 2.61 eV in the ab plane and 3.36 along c, with a root mean square of 2.88. On their own k-mesh, these sums have 0.67 states per eV and atom at the Fermi level.", "The resistivity times λ is 30.8 × 10⁻¹⁶ Ω m² in the ab plane and 19.2 along c, with a harmonic mean of 25.6."]}, "run_times": {"this_property": ["r²SCAN single point with band energies, 2 runs (5 atoms, 250 k-points): 14 s (bands at 58 k-points) and 30 s (bands at 128 k-points) on 4 vCPUs (Intel Xeon).", "r²SCAN single point with band energies, 5 runs (5 atoms, 250 k-points): from 5 s (bands at 320 k-points) to 15 s (bands at 765 k-points) on 16 vCPUs, summing to 47 s.", "BoltzTraP2, band interpolation and Boltzmann transport, 4 runs (5 atoms, 6 bands): from 3 s (58 irreducible k-points) to 7 s (765 irreducible k-points) on 4 vCPUs (AMD EPYC), summing to 16 s.", "Together these used 17 vCPU-minutes."]}}